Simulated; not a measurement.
{"formula": "SrHfO3", "space_group": "I4/mcm", "property": "surface energy and band edges", "of": {"face": "(1 1 0)", "terminations": ["Sr2O2, with O at 1.59 Å beneath it as cut", "O, with Hf2O2 at 0.44 Å beneath it as cut"]}, "method": {"name": "r²SCAN on a slab, with HSE06 for the band edges that are marked so", "program": "dft", "known_error": "In our tests on ten faces, ionisation energies were on average 0.4 eV off in HSE06 and 0.8 in r²SCAN, and up to 1.1 and 1.7 too low (MgO), and seven faces' affinities 0.3 and 0.4 eV off on average, and up to 0.9 and 1.2; the surface energy is untested."}, "notes": ["The band edges are the crystal's own, and leave out the face's states in the gap, which either side may hold.", "The cut breaks 17.8 Sr–O (2.61 to 2.87 Å) and 5.9 Hf–O (2.08 Å) bonds per nm², besides 5.9 Sr–O (3.22 Å) contacts, for the two new faces together.", "The slab's two sides differ, so its energy and stress are their means, and any pair of numbers is in the order of the terminations.", "The slab is bare and stoichiometric. A learned potential (PET-OMat) chose its cut and starting positions, from which r²SCAN relaxed it, with its middle held. A reconstruction may have been missed.", "The remaining notes are on the crystal's structure and ground state.", "A real form can lie above another if it is made at high pressure or temperature. DFT can also misrank two forms, as r²SCAN puts rutile above anatase, and hcp Co above bcc.", "The gap in r²SCAN is typically 20 to 30% too narrow, by our tests.", "With spin–orbit coupling a gap in r²SCAN is usually too narrow, so it needn't be nearer the real one than the gap without."], "caution": "The crystal's structure or ground state is in some doubt; see the notes after the results.", "structure": {"cell": {"a": 5.743, "c": 8.294}, "sites": [["Sr", "4b", 0, 0.5, 0.25], ["Hf", "4c", 0, 0, 0], ["O", "4a", 0, 0, 0.25], ["O", "8h", 0.1959, 0.6959, 0]], "relaxed_in": "r²SCAN", "starting_structure": "a calculated one from the Materials Project", "slab": {"atoms": 50, "thickness_A": 20.3, "surface_cell": {"a": 5.8, "b": 5.8, "gamma": 91.2}}}, "values": {"mean_surface_energy_J_per_m2": 1.29, "ionisation_energy_eV": [4.6, 6.07], "electron_affinity_eV": [-0.1, 1.37], "ionisation_energy_hse06_eV": [5.29, 6.65], "electron_affinity_hse06_eV": [-0.43, 0.93], "filled_surface_states_above_valence_top_eV": 0.78, "mean_tensile_surface_stress_averaged_over_directions_N_per_m": 1.2, "outer_atoms_move_out_from_slab_middle_A": [{"O": -0.01, "Sr": -0.21}, {"O": -0.04}]}, "ground_state": {"method": "r²SCAN", "program": "dft", "energy_above_hull_meV_per_atom": 7, "magnetic_order": "none"}, "notes_on_the_results": {"notes": ["The slab's lowest empty level lies 0.8 eV below the crystal's conduction band. It isn't counted as a state of the face, since it is bound by under 0.7 eV, if at all, and so probably spreads into the vacuum.", "The values leave out spin–orbit coupling, which takes the crystal's gap from 4.70 to 4.58 eV, and can move both band edges.", "The remaining notes are on the crystal's structure and ground state.", "The crystal lies 7 meV per atom above another structure of this formula, one from the Materials Project in space group Pnma."]}, "run_times": {"this_property": ["The learned potential PET-OMat, first guess at the structure, which DFT may not use (10 atoms): 10 s on 4 vCPUs (Intel Xeon).", "The learned potential PET-OMat, screening and relaxations of candidate slabs, 3 runs (at most 128 atoms): from 47 s (1 face) to 11 min (12 faces) on 16 vCPUs (AMD EPYC), summing to 14 min.", "r²SCAN single point, 3 runs (cell with vacuum): from 29 s to 51 s (both of those: 50 atoms, 16 k-points) on 16 vCPUs (AMD EPYC), summing to 2.1 min.", "r²SCAN single point, 11 runs: from 8 s (10 atoms, 96 k-points) to 4.9 min (50 atoms, 16 k-points, cell with vacuum) on 4 vCPUs (Intel Xeon), summing to 15 min.", "r²SCAN relaxation in a fixed cell, 6 runs (cell with vacuum): from 37 s (30 atoms, 9 k-points, 5 steps) to 2.5 min (50 atoms, 9 k-points, 5 steps) on 16 vCPUs, summing to 8.3 min.", "r²SCAN single point with band energies, 3 runs (cell with vacuum): from 74 s (50 atoms, 16 k-points, bands at 17 k-points) to 2.9 min (60 atoms, 12 k-points, bands at 22 k-points) on 16 vCPUs, summing to 6.2 min.", "r²SCAN single point with band energies (10 atoms, 75 k-points, bands at 1 k-point): 5 s on 4 vCPUs (AMD EPYC).", "HSE06 single point with band energies (10 atoms, 75 k-points, bands at 2 k-points): 26 s on 16 vCPUs (AMD EPYC).", "HSE06 single point, 3 runs (cell with vacuum): from 2.6 min (30 atoms, 9 k-points) to 4.5 min (40 atoms, 6 k-points) on 16 vCPUs, summing to 11 min.", "Together these used 12 vCPU-hours.", "These runs were for 3 cuts of its faces together."]}}